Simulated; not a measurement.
{"property": "XPS core-level shifts at a defect", "host": "hafnon, HfSiO₄", "formula": "HfSiO4", "space_group": "I4_1/amd", "defect": "N on a site of O next to P on a site of Si", "symbol": "N_O–P_Si(-2)", "charge": -2, "series": ["Core-level shifts of P in hafnon, HfSiO₄", "Core-level shifts of N in hafnon, HfSiO₄", "Core-level shifts of the host's atoms around a guest on a site of O next to P on a site of Si in hafnon, HfSiO₄"], "method": "Every value is calculated by DFT, and not measured, in the plane-wave PAW program VASP 6.6.1. The cell has 180 sites, on a lattice from r²SCAN in our DFT code, with one mean-value k-point, a cutoff of 410 eV and the PAW files Hf_sv_GW, N, O, P_GW and Si_GW. The start is the lowest state of this charge in an earlier search of many sites, shapes and spins, in r²SCAN and HSE06. Its relaxation is in the meta-GGA r²SCAN, as a closed shell. That state's bonds, charges and core levels are used to choose at most three atoms, within 5.5 Å of the defect. On that structure, r²SCAN, the screened hybrid HSE06 and the GGA PBEsol give each one's binding energy as the difference of two total energies (ΔSCF), without and with a whole core hole. Its electron leaves the cell, the valence electrons relax, and the atoms and the other core electrons are held. The hole has no spin, and there is no spin–orbit coupling. Such an energy holds a constant of the PAW file, so only its shift is given, from a reference in the same supercell. Our own code aligns each cell with the perfect one by its far atoms' core levels, and takes out the potential of a charged defect's images, as Kumagai and Oba's point charges (Phys. Rev. B 89, 195205) in the crystal's calculated static permittivity. Bader charges are from critic2, with the smooth valence density summed in the whole density's basins, so they can differ from all-electron ones. The warm-ups start from neutral atoms' density, which in a charged cell draws a harmless warning from VASP's mixer (BRMIX).", "definitions": "A positive shift is to a higher binding energy. It's that between two peaks of one sample, with one Fermi level, in the limit of few defects. A defect that moves the Fermi level also moves all the peaks together, which isn't counted. A charged defect's own potential is counted, with no screening by free carriers or by a nearby defect of the other sign. The initial-state part is from the Kohn–Sham core level in the ground state, and the screening part is the rest, which is negative where the electrons screen the hole better than at the reference. The final state is the one that an SCF with a closed shell reached, and there are no satellites, widths or intensities. Few atoms lie beside a dilute defect, so a shift doesn't show that its peak could be seen. A small v is a vacancy.", "lab_check": "This method missed its lab check, whose mark was a mean miss of 25%. On 36 shifts of a host's atom with one or two known bonds changed, r²SCAN's mean miss was 0.63 eV, or 56% of the measured shifts' mean size (59% in HSE06 and 52% in PBEsol). Of the 34 that were measured at 0.3 eV or more, it gave 33 the right sign and 1 almost no shift, but it gave the smaller shift of Si–H in silicon the wrong sign. All are lines of O, C, Si, Ge or As, so no metal's line was checked, and none was measured at a lone defect in a bulk crystal. They are of the same bond at a surface, at an interface or in a film, where its strain, screening and charge differ. Our shift was too large in 13 of the 14 where our defect was charged (mostly O–H), and too small in 15 of the 22 where it was neutral. On 6 shifts between two forms of a guest, mostly in heavily doped or implanted samples, r²SCAN's mean miss was 2.55 eV (89%), with every sign right. Most of that miss is from two shifts in SiO₂ between forms of opposite charge, which it made about 2.5 times too large.", "known_error": "In our tests in r²SCAN, a cell about twice as large moved 35 shifts at 16 charged defects by a mean 0.02 eV (1.5% of their mean size) and at most 0.08, and 12 shifts at 6 neutral ones by a mean 0.04 eV (6%) and at most 0.15, at a deep defect in silicon. A cutoff of 600 eV with harder PAW files for the light elements moved 20 shifts by a mean 0.01 eV (0.7%). Like atoms' core levels in the perfect cells differ by up to 0.04 eV, and mostly by under 0.01, so a shift of under 0.1 eV means little. Searching 61 defects again, with three times the random moves, found a lower state at 7 of their 183 stable charges (4%).", "notes": ["In our tests on a few gas molecules, the frozen core of this PAW file for P made P 2p shifts about 8% larger than all-electron ΔSCF's in PySCF.", "In our tests on a few gas molecules, this PAW file for Hf, with its frozen core, made Hf 4f shifts from the HfO₂ molecule's line about 0.3 eV (19%) larger than all-electron ΔSCF's in PySCF."], "lines": [{"line": "P 2p", "atom": "P1", "which": "the defect's own P", "neighbours_in_r²SCAN": "1 N at 1.56 Å, 2 O at 1.63 Å and 1 Si at 2.29 Å", "Bader_charge_in_r²SCAN_e": 2.2, "against": "the line of P_Si(+1) in the same crystal", "shift_eV": {"r²SCAN": -4.23, "HSE06": -4.22, "PBEsol": -3.93}, "agreement_between_methods": "The three methods agree on the sign. They span 0.30 eV, or 7% of their mean size.", "parts_in_r²SCAN_eV": {"initial_state": -3.68, "screening": -0.55}, "alignment_and_images_included_in_r²SCAN_eV": -0.8, "reference_sites_in_r²SCAN": [{"neighbours": "4 O at 1.54 Å", "Bader_charge_e": 3.75}]}, {"line": "N 1s", "atom": "N2", "which": "the defect's own N", "neighbours_in_r²SCAN": "1 P at 1.56 Å and 2 Hf at 2.11 to 2.14 Å", "Bader_charge_in_r²SCAN_e": -1.87, "against": "the line of N_O(-1) in the same crystal", "shift_eV": {"r²SCAN": 0.27, "HSE06": 0.25, "PBEsol": 0.23}, "agreement_between_methods": "The three methods agree on the sign. They span 0.04 eV, or 16% of their mean size.", "parts_in_r²SCAN_eV": {"initial_state": 0.24, "screening": 0.03}, "alignment_and_images_included_in_r²SCAN_eV": -0.25, "reference_sites_in_r²SCAN": [{"neighbours": "1 Si at 1.64 Å and 2 Hf at 2.02 to 2.14 Å", "Bader_charge_e": -1.89}]}, {"line": "Hf 4f", "atom": "Hf7", "which": "the Hf whose bonds the defect changes most, or one of several such, which is on or near a site of its own, 2.1 Å from the nearest part of the defect", "neighbours_in_r²SCAN": "7 O at 2.03 to 2.45 Å and 1 N at 2.14 Å", "Bader_charge_in_r²SCAN_e": 2.69, "against": "the line of Hf in the perfect crystal", "shift_eV": {"r²SCAN": -1.52, "HSE06": -1.56, "PBEsol": -1.44}, "agreement_between_methods": "The three methods agree on the sign. They span 0.12 eV, or 8% of their mean size.", "parts_in_r²SCAN_eV": {"initial_state": -1.43, "screening": -0.09}, "alignment_and_images_included_in_r²SCAN_eV": -0.51, "reference_sites_in_r²SCAN": [{"neighbours": "8 O at 2.12 to 2.26 Å", "Bader_charge_e": 2.74}]}], "structure_in_r²SCAN": {"shape": "One P lies between the sites, with 1 N at 1.56 Å, 2 O at 1.63 Å and 1 Si at 2.29 Å. One N lies on a 3-fold site of O, with 1 P at 1.56 Å, 2 Hf at 2.11 to 2.14 Å and 2 O at 2.46 to 2.54 Å. A 4-fold site of Si is empty, 1.10 Å from the P and 1.66 Å from the N. Those two atoms are 1.56 Å apart.", "largest_force_eV_per_Å": 0.02, "triplet_above_the_closed_shell_at_this_structure_and_k_point_eV": 3.92, "nearest_and_most_shifted_atoms": {"columns": "atom, x, y and z (Å from the defect's middle), Bader charge (e), and initial-state shift (eV; Hf 4f, N 1s, O 1s, P 2p and Si 2p) from its own site in the perfect crystal, or for one of the defect's own atoms from its reference", "rows": ["P1 -0.263 -0.001 0.660 +2.20 -3.68", "N2 -0.486 0.000 -0.887 -1.87 +0.24", "O3 0.621 -1.176 1.368 -1.44 -0.35", "O4 0.620 1.176 1.368 -1.44 -0.35", "O5 2.055 0.000 -0.975 -1.20 -2.52", "Hf6 -2.548 -0.001 -1.318 +2.66 -1.03", "Hf7 0.815 0.003 -2.581 +2.69 -1.43", "Si8 -2.320 0.001 1.662 +3.12 -0.77", "O9 -1.327 -0.002 -3.195 -1.50 -0.91", "O10 -1.330 0.005 3.027 -1.44 -0.82", "O11 -2.713 -1.259 0.636 -1.46 -0.95", "O12 -2.713 1.260 0.637 -1.46 -0.95", "Hf13 0.766 0.000 3.313 +2.71 -0.58", "O14 0.755 -2.117 -2.370 -1.48 -0.68", "O15 0.759 2.118 -2.373 -1.48 -0.70", "O16 -2.573 2.089 -1.701 -1.49 -0.56", "Hf17 3.938 0.003 -1.302 +2.66 -1.38", "O18 -3.659 0.002 2.771 -1.44 -1.06", "O19 2.851 0.013 -3.272 -1.50 -0.94"]}, "references": {"N_O(-1)": "One N lies on a 3-fold site of O, with 1 Si at 1.64 Å and 2 Hf at 2.02 to 2.14 Å.", "P_Si(+1)": "One P lies on a 4-fold site of Si, with 4 O at 1.54 Å."}, "primitive_cell_Å": ["3.2906 3.2906 2.9854", "-3.2906 -3.2906 2.9854", "3.2906 -3.2906 -2.9854"], "supercell_matrix": [[3, 1, 1], [-1, 0, 2], [-2, -3, -2]], "nearest_image_Å": 13.7}, "run_times": ["r²SCAN relaxation in VASP, with core levels and a triplet's single point, 3 runs (180 atoms): 1,374 to 1,630 s each on 16 vCPUs (AMD EPYC, Intel Xeon).", "r²SCAN relaxation of the perfect cell in VASP, with core levels (180 atoms): 632 s on 16 vCPUs (AMD EPYC).", "r²SCAN single point in VASP, and its Bader charges in critic2, 4 runs (180 atoms): 310 to 599 s each on 16 vCPUs (AMD EPYC, Intel Xeon).", "r²SCAN single points without a core hole and with each, in VASP, from a semilocal warm-up, 5 runs (180 atoms): 564 to 1,541 s each on 16 vCPUs (AMD EPYC, Intel Xeon).", "HSE06 single point without a core hole, in VASP, from a semilocal warm-up, 4 runs (180 atoms): 2,041 to 2,858 s each on 16 vCPUs (AMD EPYC, Intel Xeon).", "HSE06 single point with a core hole, in VASP, from a semilocal warm-up, 7 runs (180 atoms): 2,060 to 3,518 s each on 16 vCPUs (AMD EPYC, Intel Xeon).", "PBEsol single points without a core hole and with each, in VASP, from a semilocal warm-up, 5 runs (180 atoms): 298 to 1,409 s each on 16 vCPUs (AMD EPYC).", "PBEsol single point without a core hole, in VASP, from a semilocal warm-up (180 atoms): 259 s on 16 vCPUs (AMD EPYC)."]}